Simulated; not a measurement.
{"formula": "YCoSn", "space_group": "C2/m", "property": "orbital make-up of the electronic states", "method": {"name": "r²SCAN, with Löwdin's projections of the states", "program": "our DFT code", "known_error": "In our tests on 61 crystals, our DFT code and VASP agreed within 0.05 eV on a centre and 1 point on a share nine times in ten, but another choice of orbitals often changes a share by 10 to 60% of itself, and typically moves a centre by 0.1 eV, or by 0.3 for an early metal's d and 0.7 for a metal's p."}, "notes": ["Our DFT code projects the states on free atoms' orbitals, made orthogonal by Löwdin's method, and our own script averages over energy, so counts and shares are approximate.", "A shell's centre is the mean energy of the middle 80% of its filled states, over all its element's atoms, and its marks are the means around their 10% and 90% points. Its count includes its share of the bonds, so a formally empty shell has one too.", "Energies are from the Fermi level, and states are counted down to −12 eV, or −17 for Y 4d, Sn 5s and Sn 5p. A shell may have gaps between its marks, so its centre is a mean and needn't be a level. Weight in a distant band can pull a mark far out, and the centre too.", "Densities of states are of both spins, and are converged to about 5%, except beside narrow peaks and in dips. Those at the Fermi level are averaged over about 0.1 eV, so beside a steep edge they take in its tail.", "The rest of the states lies in shells that aren't named, such as most elements' outer s, or in no orbital, as between the atoms. Most metals' empty p shells aren't projected on, so their neighbours' counts and shares take in part of that weight.", "The d shell of Y is wide enough to take in part of the neighbours' states, so its weight in the filled states and at the Fermi level can be too high.", "These states are calculated without spin–orbit coupling, which would split Sn 5p.", "The remaining notes are on the crystal's structure and ground state.", "r²SCAN puts the magnetic metals Cr, Fe and Co too low in energy beside many of their compounds, so one that has been made can seem unstable, most of all where that element is among its competing phases."], "caution": "The crystal's structure or ground state is in some doubt; see the notes after the results.", "values": {"filled_shells": {"Y 4d": {"electrons_per_atom": 2.1, "centre_eV": -2.34, "lower_mark_eV": -6.3, "upper_mark_eV": -0.6}, "Co 3d": {"electrons_per_atom": 8.0, "centre_eV": -1.6, "lower_mark_eV": -2.9, "upper_mark_eV": -0.6}, "Sn 5s": {"electrons_per_atom": 1.4, "centre_eV": -8.06, "lower_mark_eV": -9.4, "upper_mark_eV": -4.2}, "Sn 5p": {"electrons_per_atom": 3.0, "centre_eV": -3.05, "lower_mark_eV": -5.2, "upper_mark_eV": -0.9}}, "states_at_the_fermi_level_per_eV_per_atom": 0.54, "mean_states_per_eV_per_atom_in_ranges_from_the_fermi_level": {"−1.5 to 0 eV": 1.18, "−0.3 to 0 eV": 0.53, "0 to 0.3 eV": 0.65, "0 to 1.5 eV": 0.68}, "shares_at_the_fermi_level_percent": {"Co 3d": 48, "Y 4d": 25, "Sn 5p": 15, "Sn 5s": 1, "the rest": 11}, "states_at_the_fermi_level_per_eV_per_atom_of_its_element": {"Y 4d": 0.4, "Co 3d": 0.79, "Sn 5s": 0.017, "Sn 5p": 0.25}}, "structure": {"cell": {"a": 11.447, "b": 4.343, "c": 5.106, "beta": 100.51}, "sites": [["Y", "4i", 0.1291, 0, 0.3138], ["Co", "4i", 0.2076, 0, 0.855], ["Sn", "4i", 0.4035, 0, 0.2004]], "relaxed_in": "r²SCAN", "starting_structure": "a calculated one from the Alexandria database"}, "ground_state": {"method": "r²SCAN", "program": "our DFT code", "energy_above_hull_meV_per_atom": 191, "magnetic_order": "antiferromagnetic"}, "notes_on_the_results": {"notes": ["Within 1.5 eV of the Fermi level the density of states, per eV and atom and averaged over about 0.1 eV, is highest (1.84) at −1.45 eV. It stays above half of that from −2.58 to −0.58 eV, which reaches beyond those 1.5 eV. Within 1.5 eV of the Fermi level it is lowest (0.49) at the upper end of that range.", "The remaining notes are on the crystal's structure and ground state.", "Another structure of this formula, one from the Materials Project in space group Pnma, lies 125 meV per atom below the crystal.", "DFT often gives a metal weak moments that the real one lacks, so this one's may not be real."]}, "run_times": {"this_property": ["Our DFT code, r²SCAN single point with density of states (6 atoms, 567 k-points, 3,328-point k-mesh for the density of states, spin-polarised): 3.8 min on 16 vCPUs (Intel Xeon)."]}}